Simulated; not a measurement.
{"step": "CH2NH2* → CH2NH* + H*", "face": "PtSi(011)", "about": "Part of a network of reactions for the thermal atomic layer deposition of PtSi on itself. The slab was cut from the crystal at rev-vdW-DF2's lattice (a = 5.657, b = 3.626, c = 5.967 Å), and is 8.2 Å thick, with its lowest 50% of atoms held and Si outermost. In rev-vdW-DF2 it had the lowest surface energy of 37 endings of 9 low-index faces that aren't polar, each in its smallest cell, at chemical potentials midway between those of the film's equilibria with its two neighbouring solids. In rev-vdW-DF2's tests of this slab with Cl, CO and an adatom, a finer k-mesh than the energies' moved an energy of adsorption by up to 0.02 eV (1.4%), and more held layers by 0.11 eV (9.7%), where the percentages are of those energies' mean size.", "method": "Plane-wave PAW DFT in our DFT code. rev-vdW-DF2 made the structures and vibrations, from starts that learned potentials proposed, and r²SCAN+rVV10, optB88-vdW and RPBE are single points on those structures. optB88-vdW is close kin to rev-vdW-DF2, so their agreement shows little, and RPBE has no dispersion, so it binds large fragments too weakly. A star marks what is adsorbed. Each fragment is alone in its cell on a clean face, where a film that grows is crowded and rough. Energies are electronic, with no zero-point energy unless they say so. The slab is Pt48Si48, with its lowest 48 atoms held, in a cell of 1.58 nm² by 25 Å, with a dipole correction. Its k-mesh is 2×2 shifted for structures and 2×2 shifted for energies, which are extrapolated from a Gaussian smearing of 0.2 eV. Each energy had a search for lower electronic states. rev-vdW-DF2's also tested for a magnet, and the other methods have spin only where it found one. Wavenumbers are with the slab held still, so by the reduced mass the stretch of a bond to one of its atoms is too low, by up to about half where that atom is much the lighter. Reactants and products are each at their lowest found, and apart, from runs that aren't among those timed here. Atoms count as bonded within 1.22 times the sum of their covalent radii plus 0.1 Å, and hollows of different stacking aren't told apart.", "search": "The learned potential PET-MAD began 18 scans and 40 guesses with the bonds half made, and refined the lowest, which it also tried at 24 other places. Another learned potential climbed from 32 copies of the lowest tops. DFT tried 3 of the lowest paths, and a lower one may exist. Moves between sites and conformers are taken to be faster than the step. One calculator jumped between all these structures, which is the likely cause of any warning on its trajectory's energy.", "known_errors": ["Against 15 barriers of small molecules on Ru, Rh, Ir and NiAl, derived from measurements (three are those of functionals that match molecular beams, one of them RPBE), the mean absolute error was 0.41 eV (46% of the mean size) in rev-vdW-DF2, 0.50 (55%) in r²SCAN+rVV10, 0.35 (39%) in optB88-vdW and 0.16 (18%) in RPBE. On average rev-vdW-DF2 put the 7 from the gas 0.56 eV (77%) too low, the 5 splittings on the surface 0.29 eV (31%) too low and the 3 recombinations 0.28 eV (22%) too high. In rev-vdW-DF2, 29 differences between them of over 0.2 eV (0.87 on average) were 58% off, and 86% had the right sign. So rev-vdW-DF2 missed our pass mark (0.2 eV and 25%, with differences under 50% off and 85% right in sign). RPBE met it. Trends between faces are barely tested. No measured case had a halogen, a precursor or a large ligand, or was on Mo or a silicide.", "A random 162 steps were searched again on PET-MAD alone, about three times as hard and from another seed. In rev-vdW-DF2 its top was over 0.1 eV lower (about 14% of a typical barrier) in 24, and that much higher in 11. Only 10 of the lower ones were converged saddles that lead to the products, and those were at most 0.5 eV lower.", "As a test of the program alone, VASP made r²SCAN+rVV10 single points on the same structures for 1099 steps of smaller fragments without spin. Its barriers differed from our DFT code's by a mean 0.004 eV (0.6% of their mean size), and by at most 0.03."], "outcome": "The top is a saddle that was converged on DFT's forces, with a negative curvature along its mode. DFT relaxations from its two sides gave the structures before and after it. Those could stop at 0.05 eV/Å, so either may be a shelf and no true minimum.", "top_above_the_reactants_eV": {"rev-vdW-DF2": 0.93, "r²SCAN+rVV10": 0.99, "optB88-vdW": 0.96, "RPBE": 1.02, "range": "0.09 eV, 9% of their mean size (0.06 eV without RPBE)"}, "reaction_energy_eV": {"rev-vdW-DF2": -0.43, "r²SCAN+rVV10": -0.56, "optB88-vdW": -0.48, "RPBE": -0.46, "range": "0.13 eV, 27% of their mean size (0.13 eV without RPBE)", "signs": "agree"}, "rates": {"about": "By transition-state theory, at kT/h over the highest in free energy of the top and the two sides, with no tunnelling, diffusion or count of equivalent paths. Where two fragments meet, a constant is per site, and is to be multiplied by both coverages. The adsorbate's atoms vibrate harmonically on a rigid slab, with imaginary modes and those under 50 cm⁻¹ raised to that, which understates the entropy of what is loosely bound.", "°C": [200, 300, 400], "forward": {"rev-vdW-DF2_zero_point_change_to_the_top_eV": -0.21, "rev-vdW-DF2_prefactor_over_the_top_at_300_°C_per_s": "3.5e+12", "log10_rate_constant_per_s": {"rev-vdW-DF2": [4.8, 6.2, 7.2], "r²SCAN+rVV10": [4.2, 5.7, 6.7], "optB88-vdW": [4.4, 5.9, 6.9], "RPBE": [3.9, 5.4, 6.5], "range": [0.9, 0.8, 0.7], "range_without_RPBE": [0.6, 0.5, 0.5]}}, "backward": {"rev-vdW-DF2_zero_point_change_to_the_top_eV": -0.05, "rev-vdW-DF2_prefactor_over_the_top_at_300_°C_per_s": "2.4e+12", "log10_rate_constant_per_s": {"rev-vdW-DF2": [-1.6, 0.9, 2.6], "r²SCAN+rVV10": [-3.6, -0.8, 1.1], "optB88-vdW": [-2.5, 0.1, 2.0], "RPBE": [-2.8, -0.2, 1.7], "range": [2.0, 1.7, 1.5], "range_without_RPBE": [2.0, 1.7, 1.5]}}}, "in_rev-vdW-DF2": {"apart": {"CH2NH2*": "C to 1 Si; N to 1 Si", "CH2NH*": "C to 1 Si; N to 1 Si", "H*": "H to 1 Si"}, "along_the_path": {"before": {"eV_against_the_top_on_the_structures_mesh": -0.93, "parting_N4–H5_Å": 1.03, "bonded": "C to 1 Si; N to 1 Si"}, "top": {"eV_against_the_top_on_the_structures_mesh": 0.0, "parting_N4–H5_Å": 1.51, "bonded": "C to 1 Si; N to 1 Si; H to 1 Pt"}, "after": {"eV_against_the_top_on_the_structures_mesh": -0.34, "parting_N4–H5_Å": 2.61, "bonded": "C to 1 Si; N to 1 Si; H to 1 Pt"}}, "at_the_top": {"bonds_to_the_slab_Å": {"C1–Si(s)": [1.98], "N4–Si(s)": [1.86], "H5–Pt(s)": [1.74]}, "own_bonds_Å": {"C1–H2": 1.1, "C1–H3": 1.1, "C1–N4": 1.49, "N4–H6": 1.02}, "bader_charge_e": -0.93, "bader_charges_e": {"C1": -0.28, "H2": 0.04, "H3": 0.04, "N4": -1.29, "H5": 0.18, "H6": 0.39}, "work_function_eV": {"clean": 5.07, "with_it": 4.5}, "d_band_centre_of_the_bonded_atoms_when_clean_eV": -3.27, "largest_move_of_a_slab_atom_Å": 0.2, "wavenumbers_cm-1": "827i 157 257 368 465 506 614 724 910 972 1094 1147 1249 1253 1406 2939 2997 3395", "structure_Å": "C1 0.00 0.00 1.67; H2 0.75 -0.75 1.97; H3 -0.08 0.77 2.45; N4 -1.35 -0.61 1.48; H5 -1.90 0.39 0.49; H6 -1.87 -0.74 2.35; Si(s) 0.54 0.79 -0.07; Si(s) -1.68 -1.65 -0.03; Pt(s) -1.65 0.66 -1.21"}}, "run_times": ["a search for a fragment's poses with the learned potential PET-MAD (102 atoms): 168 s on 16 vCPUs (Intel Xeon).", "a search for a step's saddles with the learned potential PET-MAD (102 atoms): 519 s on 16 vCPUs (Intel Xeon).", "rev-vdW-DF2 search for a saddle and its ends in our DFT code, with the learned potential PET-MAD choosing the steps (102 atoms): 869 s on 16 vCPUs (AMD EPYC).", "rev-vdW-DF2 relaxation of a slab in our DFT code (96 atoms): 43 s on 16 vCPUs (AMD EPYC).", "rev-vdW-DF2 single point on a slab in our DFT code, with a search for lower electronic states, 3 runs (96 to 102 atoms): 25 to 295 s each on 16 vCPUs (AMD EPYC).", "r²SCAN+rVV10 single point on a slab in our DFT code, with a search for lower electronic states, 2 runs (96 to 102 atoms): 137 to 550 s each on 16 vCPUs (AMD EPYC, Intel Xeon).", "optB88-vdW single point on a slab in our DFT code, with a search for lower electronic states, 2 runs (96 to 102 atoms): 42 to 155 s each on 16 vCPUs (AMD EPYC, Intel Xeon).", "RPBE single point on a slab in our DFT code, with a search for lower electronic states, 2 runs (96 to 102 atoms): 25 to 52 s each on 16 vCPUs (AMD EPYC, Intel Xeon).", "searches for saddles and their ends with a learned potential, and not DFT (102 atoms): 23 s on one shared H100.", "rev-vdW-DF2 force constants of an adsorbate by finite differences in our DFT code (102 atoms): 788 s on 16 vCPUs (AMD EPYC)."]}